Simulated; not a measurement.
{"material": "amorphous SiO₂/largely crystalline HfO₂ with an oxide layer of 50% Sn and 50% Ti, at 10.9×10¹⁴ cations/cm²", "family": "thinner and thicker dipole layers between amorphous silica and largely crystalline hafnia", "design": {"dopant": "Ti", "codopant": "Sn", "share": 50, "cations": 12}, "added_cations_1e14_per_cm2": {"Sn": 5.44, "Ti": 5.44}, "method": "Learned potentials made this structure. NEP89 quenched the two films, and PET-MAD relaxed them, and then, with every mass set to 25 u, melted the middle of the stack at 5000 K, held it at 3200 K for 4.5 ps, cooled it to 1400 K in 9 ps and then to 100 K, and relaxed it. r²SCAN at 500 eV (PAW, Γ point, dipole correction) then relaxed it for up to 12 steps, towards 0.12 eV/Å. Atoms tagged 0 stayed where the potentials put them, and those tagged 2 moved as one body. The undoped stacks' and crystalline oxides' values were calculated beforehand in the DFT code, with the same PAW files. A threshold shift is the vacuum step of a blank, which is the same stack with a layer of HfO₂, less this stack's. The blank's layer has as many cations as this one. What HSE06 adds to the blank is taken from a blank with eight. No cell was tested for whether bonds still join the silica to the hafnia.", "check_against_measurements": "At this dose the method failed its check. With La, Al and Y, mean shifts from the blank were 0.37 V off, where predicting no shift gives 0.29, though the three came out in the measured order. From the stack with no layer, which wasn't the check's zero, they were 0.20 V off. The measured values were interpolated or scaled from other doses, and the other elements and quantities are unchecked at this one. No measured shift was compared for Sn. Measured with Ti alone, in other stacks: about +0.25 V for 1 nm of its oxide (Maeng et al., Applied Physics Letters 96, 082905, 2010).", "limits": "There is no silicon channel, gate metal or fixed charge, and the layer was put at the interface by hand. The potentials have no explicit long-range electrostatics. PET-MAD's energies favour large dipoles more than r²SCAN's do, so it probably exaggerates differences between layers. The slab's free faces can set its gap. The melt's height is fixed by an assumed volume for each oxide, which the added thickness mostly repeats.", "note": "This is one small glass. Its step scatters from glass to glass by 0.6 to 1.2 V, depending on the layer, so only the mean of many is a prediction. A state's shares are as the DFT code divides it among the atoms, and another division would give other shares.", "zero_of_the_shifts": "The blank only adds HfO₂ to HfO₂, which should shift nothing, yet its vacuum step lies 0.41 ± 0.05 V from that of the stack with no layer, for an unknown cause. So the zero of these shifts is unsure by about that much, and those from the blank were mostly more negative than the measured ones. This layer's mean shift is negative from the blank and positive from the stack with no layer, so the calculation doesn't show which way it moves a threshold.", "threshold_shift_of_all_cells_V": {"mean": -0.137, "standard_error": 0.065, "cells": 120, "mean_from_the_stack_with_no_layer": 0.294}, "r2SCAN": {"vacuum_step_hafnia_less_silica_eV": -0.824, "slab_gap_eV": 2.733, "highest_filled_state_shares": {"Si": 0.0, "O": 0.95, "Hf": 0.04, "Ti": 0.0, "Sn": 0.0}, "lowest_empty_state_shares": {"Si": 0.02, "O": 0.47, "Hf": 0.03, "Ti": 0.2, "Sn": 0.28}, "threshold_shift_V": 0.119, "largest_force_left_eV_per_angstrom": 0.101, "dopants": {"Sn": {"effective_coordination_number": 5.02, "oxygen_bond_angstrom": 2.02, "share_of_its_oxygens_on_Si": 0.11, "share_of_its_oxygens_on_Hf": 0.79}, "Ti": {"effective_coordination_number": 4.15, "oxygen_bond_angstrom": 1.859, "share_of_its_oxygens_on_Si": 0.3, "share_of_its_oxygens_on_Hf": 0.48}}, "Si_O_Si_bridges": 43, "oxygens_on_one_Si": 10, "O_O_bonds": 0}, "structure_from_the_learned_potentials": {"cell_angstrom": [10.5, 10.5, 30.0], "elements": "Si Si O O Si O Si O O O O O Si O O O Si O O O O Si O O Si O O O O O Si O O O O O O Si O O Si O O O Si O O O O O O Si O Si O O O Si O Si Si O Si Si Si Si Si O Si O Si O O O O Hf O Hf O O Hf O O Hf Hf Hf O Hf Hf O Hf O O O O O O O O Hf Hf O O O Hf Hf O Hf O O O O O Hf O O Hf Hf O O O Hf O O O O O Hf O O O Hf Hf O O O O Hf Hf Hf O O O O Ti Sn O O Ti O Sn O O O O Sn O O Sn O O O O O O O O Ti Ti Sn Ti O Ti O Sn O O O O O", "tags": "111011001010100101001111001110011000111011100111001000000111101000000110222122221111121121111222212122212212221121122211112111211122212211212121111111111111111111111111111111111111", "positions_angstrom": [[10.224, 9.124, 12.46], [7.369, 7.838, 11.924], [9.854, 7.092, 9.826], [8.092, 8.083, 7.562], [0.256, 3.008, 8.824], [10.224, 10.394, 11.462], [3.524, 4.917, 7.587], [3.116, 3.634, 6.643], [2.016, 0.502, 10.252], [4.098, 6.416, 5.096], [3.386, 4.374, 9.093], [0.769, 2.7, 5.666], [0.71, 1.1, 11.028], [2.774, 8.664, 6.065], [2.64, 6.227, 7.228], [7.673, 1.579, 9.534], [5.498, 5.743, 5.728], [0.387, 4.542, 9.309], [1.29, 6.825, 5.14], [4.812, 10.078, 5.66], [2.756, 8.515, 10.024], [0.154, 5.742, 10.367], [8.889, 8.232, 12.314], [4.344, 3.757, 11.441], [6.309, 0.128, 5.854], [5.06, 5.32, 7.234], [4.938, 9.741, 12.98], [3.581, 7.048, 12.085], [1.678, 6.152, 10.764], [6.863, 2.955, 7.297], [2.055, 2.389, 6.622], [5.276, 2.42, 9.179], [1.118, 2.082, 12.24], [10.346, 6.828, 7.481], [1.585, 2.335, 8.181], [8.13, 5.674, 8.575], [8.605, 2.35, 12.264], [7.545, 2.192, 11.058], [7.564, 3.901, 10.78], [6.619, 6.899, 5.672], [1.078, 2.91, 13.637], [10.35, 2.026, 10.017], [4.566, 10.408, 10.446], [3.594, 10.123, 8.095], [2.75, 7.057, 5.834], [8.11, 5.298, 16.272], [5.704, 5.074, 9.633], [6.35, 1.283, 11.718], [6.418, 1.572, 5.094], [9.166, 7.465, 5.24], [4.252, 5.833, 14.339], [3.431, 10.082, 6.488], [10.021, 4.987, 5.729], [7.791, 7.989, 5.954], [2.642, 0.963, 6.124], [6.151, 4.342, 5.12], [6.517, 0.387, 7.439], [2.266, 7.588, 11.239], [6.415, 7.367, 13.161], [3.207, 10.048, 9.682], [4.71, 3.813, 9.85], [9.66, 3.036, 7.65], [7.249, 5.306, 9.934], [9.029, 7.041, 8.401], [10.364, 6.546, 5.87], [6.956, 3.012, 5.664], [6.589, 1.735, 8.324], [8.534, 3.008, 5.267], [9.867, 3.431, 6.075], [10.194, 3.776, 14.032], [5.653, 10.301, 11.638], [7.341, 9.453, 5.401], [6.075, 7.316, 24.899], [8.468, 9.065, 22.892], [3.268, 0.316, 24.847], [3.657, 5.486, 16.367], [5.746, 2.066, 23.088], [9.884, 0.312, 23.378], [6.075, 0.316, 24.9], [3.218, 9.067, 22.89], [8.306, 9.165, 20.764], [9.191, 9.4, 18.885], [9.792, 4.265, 21.242], [4.201, 1.866, 17.236], [0.386, 0.263, 19.463], [7.219, 9.065, 24.477], [2.184, 4.145, 20.641], [6.177, 1.813, 20.617], [4.633, 7.316, 23.373], [2.288, 6.915, 20.283], [1.462, 7.339, 18.044], [1.219, 1.85, 14.833], [5.666, 5.489, 16.431], [5.746, 5.565, 23.087], [3.217, 2.067, 22.89], [0.826, 0.313, 24.903], [3.217, 5.569, 22.891], [0.282, 6.684, 14.578], [8.516, 3.817, 24.852], [7.839, 5.586, 20.925], [1.971, 5.563, 24.478], [6.075, 3.817, 24.901], [0.496, 9.064, 23.09], [8.337, 1.933, 18.681], [7.22, 5.565, 24.478], [1.971, 2.064, 24.478], [3.103, 3.489, 16.579], [7.22, 2.065, 24.478], [0.825, 3.814, 24.906], [3.266, 3.816, 24.846], [4.402, 9.109, 19.224], [4.119, 10.482, 16.741], [8.467, 2.067, 22.893], [4.03, 5.488, 20.43], [1.479, 9.01, 19.246], [3.267, 7.316, 24.849], [9.883, 7.314, 23.378], [4.634, 3.817, 23.374], [4.501, 0.72, 21.234], [8.545, 4.957, 19.04], [7.052, 0.107, 20.747], [1.739, 3.858, 18.27], [0.495, 5.564, 23.091], [5.65, 1.746, 18.704], [9.836, 7.053, 21.235], [9.874, 7.033, 17.374], [0.495, 2.064, 23.093], [4.974, 8.828, 17.349], [4.603, 3.546, 21.198], [1.988, 0.386, 20.754], [0.827, 7.314, 24.902], [1.972, 9.062, 24.477], [9.883, 3.813, 23.379], [5.999, 5.386, 19.724], [8.516, 7.316, 24.852], [8.516, 0.314, 24.85], [7.323, 7.438, 20.851], [3.112, 8.917, 20.619], [4.635, 0.317, 23.375], [10.128, 5.476, 16.003], [5.746, 9.067, 23.087], [9.805, 0.059, 21.185], [8.467, 5.568, 22.893], [8.77, 1.414, 15.867], [1.095, 8.302, 14.804], [7.237, 1.371, 17.12], [1.101, 8.27, 12.116], [3.45, 7.384, 17.267], [9.096, 3.223, 19.678], [5.441, 7.942, 15.419], [8.442, 8.469, 17.247], [0.582, 0.788, 17.492], [6.812, 7.53, 17.954], [8.094, 7.729, 15.355], [5.834, 2.364, 16.204], [6.935, 5.536, 17.934], [2.954, 2.254, 18.86], [1.091, 8.64, 16.516], [3.57, 5.086, 12.665], [7.723, 5.166, 13.698], [0.322, 2.486, 19.521], [10.479, 9.541, 13.992], [4.445, 7.31, 21.308], [0.675, 5.491, 18.909], [3.502, 5.082, 18.521], [1.611, 5.664, 16.643], [2.895, 8.365, 14.362], [4.568, 8.113, 13.833], [6.927, 6.475, 14.954], [2.973, 2.136, 20.861], [8.851, 4.16, 12.769], [2.211, 4.052, 13.56], [10.479, 1.815, 16.209], [7.383, 6.599, 10.879], [0.764, 5.656, 20.881], [0.098, 3.57, 16.909], [6.745, 9.16, 11.212], [9.863, 5.175, 11.637], [7.495, 3.371, 20.796], [6.949, 9.897, 17.101]]}, "structure_after_r2SCAN": {"cell_angstrom": [10.5, 10.5, 30.0], "elements": "Si Si O O Si O Si O O O O O Si O O O Si O O O O Si O O Si O O O O O Si O O O O O O Si O O Si O O O Si O O O O O O Si O Si O O O Si O Si Si O Si Si Si Si Si O Si O Si O O O O Hf O Hf O O Hf O O Hf Hf Hf O Hf Hf O Hf O O O O O O O O Hf Hf O O O Hf Hf O Hf O O O O O Hf O O Hf Hf O O O Hf O O O O O Hf O O O Hf Hf O O O O Hf Hf Hf O O O O Ti Sn O O Ti O Sn O O O O Sn O O Sn O O O O O O O O Ti Ti Sn Ti O Ti O Sn O O O O O", "tags": "111011001010100101001111001110011000111011100111001000000111101000000110222122221111121121111222212122212212221121122211112111211122212211212121111111111111111111111111111111111111", "positions_angstrom": [[10.512, 9.076, 12.524], [7.659, 7.835, 11.897], [9.885, 7.079, 9.809], [8.092, 8.083, 7.562], [0.256, 2.982, 8.83], [10.509, 10.387, 11.579], [3.524, 4.917, 7.587], [3.116, 3.634, 6.643], [2.225, 0.522, 10.27], [4.098, 6.416, 5.096], [3.429, 4.371, 9.097], [0.769, 2.7, 5.666], [0.901, 1.106, 11.016], [2.774, 8.664, 6.065], [2.64, 6.227, 7.228], [7.714, 1.592, 9.499], [5.498, 5.743, 5.728], [0.391, 4.516, 9.307], [1.29, 6.825, 5.14], [4.812, 10.078, 5.66], [2.942, 8.501, 10.045], [0.237, 5.755, 10.338], [9.191, 8.181, 12.282], [4.472, 3.666, 11.428], [6.309, 0.128, 5.854], [5.06, 5.32, 7.234], [5.21, 9.658, 12.956], [3.783, 6.922, 12.022], [1.765, 6.19, 10.629], [6.863, 2.955, 7.297], [2.055, 2.389, 6.622], [5.279, 2.394, 9.155], [1.339, 2.192, 12.127], [10.346, 6.828, 7.481], [1.585, 2.335, 8.181], [8.13, 5.674, 8.575], [8.782, 2.324, 12.198], [7.663, 2.202, 11.033], [7.665, 3.883, 10.748], [6.619, 6.899, 5.672], [1.422, 2.881, 13.586], [10.435, 1.939, 10.007], [4.794, 10.321, 10.403], [3.594, 10.123, 8.095], [2.75, 7.057, 5.834], [8.722, 5.12, 16.21], [5.756, 5.063, 9.66], [6.496, 1.274, 11.72], [6.418, 1.572, 5.094], [9.166, 7.465, 5.24], [4.739, 5.766, 14.292], [3.431, 10.082, 6.488], [10.021, 4.987, 5.729], [7.791, 7.989, 5.954], [2.642, 0.963, 6.124], [6.151, 4.342, 5.12], [6.517, 0.387, 7.439], [2.472, 7.513, 11.215], [6.789, 7.348, 13.176], [3.377, 10.029, 9.701], [4.759, 3.796, 9.832], [9.66, 3.036, 7.65], [7.305, 5.29, 9.95], [9.029, 7.041, 8.401], [10.364, 6.546, 5.87], [6.956, 3.012, 5.664], [6.589, 1.735, 8.324], [8.534, 3.008, 5.267], [9.867, 3.431, 6.075], [10.532, 3.695, 14.05], [5.879, 10.257, 11.611], [7.341, 9.453, 5.401], [6.868, 7.12, 24.851], [9.26, 8.869, 22.844], [4.06, 0.12, 24.798], [4.262, 5.382, 16.367], [6.539, 1.87, 23.04], [10.677, 0.116, 23.329], [6.867, 0.12, 24.851], [4.011, 8.871, 22.842], [9.091, 8.97, 20.717], [9.934, 9.232, 18.821], [10.56, 4.087, 21.187], [4.945, 1.766, 17.192], [1.152, 0.093, 19.415], [8.011, 8.869, 24.428], [2.95, 3.955, 20.604], [6.961, 1.615, 20.596], [5.426, 7.12, 23.324], [3.03, 6.726, 20.274], [2.076, 7.204, 17.992], [1.712, 1.75, 14.677], [6.288, 5.451, 16.391], [6.539, 5.369, 23.039], [4.01, 1.871, 22.842], [1.618, 0.117, 24.854], [4.01, 5.373, 22.842], [0.767, 6.53, 14.569], [9.308, 3.621, 24.803], [8.609, 5.41, 20.886], [2.763, 5.367, 24.429], [6.867, 3.621, 24.853], [1.288, 8.868, 23.041], [9.096, 1.716, 18.667], [8.013, 5.369, 24.429], [2.763, 1.868, 24.429], [3.782, 3.348, 16.532], [8.012, 1.869, 24.43], [1.618, 3.618, 24.857], [4.058, 3.62, 24.797], [5.118, 8.966, 19.21], [4.862, 10.382, 16.714], [9.26, 1.871, 22.845], [4.767, 5.309, 20.386], [2.204, 8.824, 19.233], [4.06, 7.12, 24.8], [10.675, 7.118, 23.329], [5.427, 3.621, 23.325], [5.28, 0.529, 21.196], [9.252, 4.76, 18.976], [7.832, -0.091, 20.714], [2.445, 3.662, 18.249], [1.288, 5.368, 23.042], [6.399, 1.584, 18.686], [10.61, 6.867, 21.193], [10.459, 6.793, 17.379], [1.287, 1.868, 23.044], [5.652, 8.701, 17.343], [5.377, 3.357, 21.154], [2.76, 0.223, 20.692], [1.619, 7.118, 24.854], [2.764, 8.866, 24.428], [10.676, 3.617, 23.33], [6.73, 5.195, 19.67], [9.309, 7.12, 24.804], [9.309, 0.118, 24.802], [8.089, 7.252, 20.782], [3.854, 8.722, 20.602], [5.427, 0.121, 23.326], [10.74, 5.262, 15.986], [6.538, 8.871, 23.038], [10.59, -0.136, 21.134], [9.26, 5.372, 22.844], [9.462, 1.192, 15.888], [1.494, 8.177, 14.785], [7.937, 1.2, 17.133], [1.387, 8.224, 12.175], [4.047, 7.279, 17.279], [9.836, 3.049, 19.625], [5.911, 7.866, 15.404], [9.121, 8.308, 17.206], [1.398, 0.652, 17.445], [7.479, 7.377, 17.911], [8.617, 7.602, 15.328], [6.605, 2.3, 16.225], [7.62, 5.382, 17.88], [3.719, 2.103, 18.826], [1.535, 8.498, 16.511], [3.901, 5.035, 12.696], [7.98, 5.039, 13.682], [1.075, 2.326, 19.476], [10.776, 9.408, 14.074], [5.21, 7.118, 21.255], [1.404, 5.308, 18.879], [4.214, 4.924, 18.472], [2.243, 5.534, 16.592], [3.294, 8.225, 14.38], [4.976, 8.032, 13.856], [7.406, 6.396, 14.939], [3.766, 1.949, 20.82], [9.151, 4.065, 12.801], [2.51, 4.067, 13.585], [11.163, 1.634, 16.196], [7.505, 6.587, 10.873], [1.531, 5.467, 20.844], [0.788, 3.39, 16.885], [7.042, 9.175, 11.207], [10.041, 5.17, 11.66], [8.261, 3.192, 20.76], [7.628, 9.737, 17.093]]}, "run_times": ["melt and quench of 2 cells with the learned potential PET-MAD, 64 runs (180 atoms): 2,502 to 6,397 s each on 4 vCPUs (AMD EPYC, Intel Xeon).", "r²SCAN relaxation, 127 runs (180 atoms): 124 to 801 s each on 16 vCPUs (AMD EPYC, Intel Xeon).", "HSE06 single point, 4 runs (180 atoms): 538 to 1,555 s each on 16 vCPUs (AMD EPYC, Intel Xeon)."]}